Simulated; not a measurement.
{"formula": "DyNi2Ga3", "space_group": "P6/mmm", "property": "dilute substitutional solute", "of": {"solute": "Sn"}, "method": {"name": "r²SCAN supercell, relaxed in a fixed cell and corrected for its strain", "program": "our DFT code", "known_error": "In pure non-magnetic metals, plain r²SCAN missed 22 measured heats of solution by 0.13 eV on average and up to 0.5, 32 changes of volume by 0.6 Å³ and up to 3.8, with transition metals' the worst, and 18 bindings with a vacancy by 0.07 eV and up to 0.2, and all three heats at saturation were 0.3 to 0.7 eV too high; no compound was checked."}, "notes": ["One atom of Sn took the place of one of Ga or Dy or Ni in a supercell of 54 atoms that repeats every 9.8 Å, and the atoms were relaxed in the fixed cell. Each of five unlike sites was calculated.", "No site between the atoms was calculated. Each cell was relaxed again after the Sn had been pushed 0.3 Å off its place, so that no symmetry could hold it. That gained no more than 0.02 eV. A lower form may still have been missed. Zero-point motion and the entropy of vibrations are left out. The 4f electrons of Dy are held in the core, so their moments are left out, and their number can't change.", "An element's sites are numbered in the order in which the structure lists them.", "The remaining notes are on the crystal's structure and ground state.", "Dy is calculated as trivalent, with its 4f electrons held in the core, so their moment and levels are left out. Its PAW file is pslibrary's, regenerated with an added f projector that was set by agreement with VASP."], "structure": {"cell": {"a": 8.911, "c": 4.023}, "sites": [["Dy", "1a", 0, 0, 0], ["Dy", "2d", "1/3", "2/3", 0.5], ["Ni", "6l", 0.1827, 0.3654, 0], ["Ga", "3f", 0.5, 0, 0], ["Ga", "6k", 0.2925, 0, 0.5]], "relaxed_in": "r²SCAN", "starting_structure": "a calculated one from the Materials Project"}, "values": {"replaces": "Ga", "site": ["Ga", "3f", 0.5, 0, 0], "heat_of_solution_from_its_element_eV": 0.07, "chemical_potential_of_the_replaced_atom_for_that_heat_from_its_element_eV": -0.51, "heat_of_solution_at_saturation_eV": 0.36, "change_of_volume_Å3_per_solute_atom": 8.3}, "ground_state": {"method": "r²SCAN", "program": "our DFT code", "energy_above_hull_meV_per_atom": 7, "magnetic_order_without_4f_moments": "none"}, "notes_on_the_results": {"notes": ["Its heat of solution on Ga1 is 0.07 eV, counted from grey Sn (space group Fd-3m). That is for the growth of the host that favours the solute most, with a chemical potential, counted from the element at 0 K, of −0.51 eV for Ga, in equilibrium with solid Ni₂Ga₃ from the Materials Project, solid Dy₂Ni₃Ga₅ from Alexandria and solid DyNi₃Ga₂ from the Materials Project. The heat would be 0.13 eV on Dy1, 0.42 eV on Ga2, 1.74 eV on Dy2 and 2.23 eV on Ni, in the growth that favours each. At saturation the heat on Ga1 is 0.36 eV, with chemical potentials, counted from the elements at 0 K, of −0.29 eV for Sn and −0.51 eV for Ga, in equilibrium with solid Ni₂Ga₃ from the Materials Project, solid Dy₂Ni₃Ga₅ from Alexandria, solid DyNi₃Ga₂ from the Materials Project and solid DyNiSn from the Materials Project. That heat depends on how stable solid Dy₂Ni₃Ga₅ really is, for which only a predicted structure was used. The higher the heat at saturation, the less dissolves. r²SCAN puts grey tin about 0.1 eV too low beside the metal, which raises a heat that is counted from it.", "With the Sn on Ga1, relaxing moves the nearest atoms: 4 Ni by 0.09 Å outwards; 4 Ga by 0.09 Å outwards. The Sn stays on the site, and as nearest neighbours has 4 Ni at 2.55 Å and 4 Ga at 2.83 Å. By the cell's stress and the host's bulk modulus, each atom of Sn would swell the crystal by 8.3 Å³, or 54% of a mean atom's volume. For the fixed cell's strain, 0.02 eV has been taken off its energy there. This state has no moments, and no run started with one on the solute.", "On Dy1 the Sn would change the volume by −3.1 Å³, and has 6 Ni at 2.70 Å and 12 Ga at 3.34 Å. On Ga2 it would change the volume by +8.5 Å³, and has 4 Ni at 2.54 Å and 4 Ga at 2.70 to 2.81 Å. On Dy2 it would change the volume by +0.1 Å³, and has 6 Ni at 2.98 Å and 12 Ga at 3.22 to 3.36 Å. On Ni it would change the volume by +19.9 Å³, and has 6 Ga at 2.68 Å, 2 Ni at 2.82 Å and 3 Dy at 3.07 Å."]}, "run_times": {"this_property": ["Choice of a supercell: 2 s on 16 vCPUs (AMD EPYC).", "Our DFT code, r²SCAN single point, 13 runs: from 82 s to 8.9 min (both of those: 54 atoms, 176 k-points) on 16 vCPUs (Intel Xeon), summing to 46 min.", "Our DFT code, r²SCAN relaxation in a fixed cell, 15 runs (54 atoms, 3×3×3 k-mesh): from 31 s (4 steps) to 3.4 min (5 steps) on 16 vCPUs (Intel Xeon), summing to 23 min.", "Together these used 18 vCPU-hours.", "Its runs, timed or not, include those on the perfect crystal, but not any shared ones behind its elements' energies and its competing phases."]}}